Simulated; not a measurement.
{"formula": "Zr6NiAl2", "space_group": "P-62m", "property": "relaxed structure and formation energy", "method": {"name": "r²SCAN", "program": "dft", "known_error": "On alloys and other crystals with few anions or none in our tests, it missed measured formation enthalpies by 0.05 eV per atom and volumes by 1.5% on average. Its competing phases and elements may have used any of our builds. Put on one zero, their energies agreed within 0.13 meV per atom in nine of ten, but about one magnetic run in fifty ended in another state."}, "notes": ["A learned potential took the relaxation's first steps, and DFT finished it. No distortion of lower symmetry was looked for, except any that an order of spins or orbitals brings, so the crystal may be unstable against one.", "The hull is built from a list of measured and predicted phases of these elements, in the same method. Most of those were relaxed by a learned potential and then loosely by DFT, which in a few left the potential's cell as it was.", "In our tests the cohesive energies of 22 transition metals missed by 0.4 eV per atom on average, and a compound carries its elements' errors in proportion.", "The states at the Fermi level are averaged over about 0.1 eV.", "A label such as Zr1 counts that element's sites, in the structure's order.", "The formation energy is relative to ω-Zr (lower in r²SCAN than its usual form), ferromagnetic fcc Ni and fcc Al.", "Our list of phases has no other structure of this formula, so none was compared.", "The relaxed crystal is itself among the listed phases, one from the Materials Project."], "values": {"formation_energy_eV_per_atom": -0.367, "energy_above_hull_meV_per_atom": 6, "cohesive_energy_eV_per_atom": 5.48, "band_gap_eV": 0.0, "states_at_fermi_level_per_eV_per_atom": 1.1, "unenhanced_sommerfeld_coefficient_mJ_per_K2_per_mol_of_atoms": 2.58, "density_g_per_cm3": 6.0, "volume_Å3_per_atom": 20.3, "magnetic_order": "none", "list_of_orders": [{"order": "parallel spins", "energy_meV_per_magnetic_atom": -0.6}, {"order": "no moments", "energy_meV_per_magnetic_atom": 0}], "dimensions_of_bonding": 3, "is_polar": false, "nearest_neighbours_Å": {"Zr–Ni": 2.62, "Zr–Al": 2.94}, "neighbours": {"Zr1": "4 Al at 2.94 Å, 1 Ni at 3.19 Å and 8 Zr (2 at 3.21, 4 at 3.26 and 2 at 3.36 Å)", "Zr2": "2 Ni at 2.62 Å (80° apart), 2 Al at 3.01 Å and 10 Zr at 3.21 to 3.47 Å", "Ni": "9 Zr (6 at 2.62 and 3 at 3.19 Å)", "Al": "9 Zr (6 at 2.94 and 3 at 3.01 Å)"}, "shortest_distances_of_other_pairs_Å": {"Ni–Ni": 3.36, "Al–Al": 3.36}, "lowest_mixture_of_other_formulas": [{"formula": "Zr3Al", "space_group": "Pm-3m", "share_of_atoms": 0.622, "formation_energy_eV_per_atom": -0.309, "structure_is_from": "the Materials Project"}, {"formula": "ZrNi", "space_group": "Cmcm", "share_of_atoms": 0.222, "formation_energy_eV_per_atom": -0.456, "structure_is_from": "the Materials Project"}, {"formula": "Zr4Al3", "space_group": "P6/mmm", "share_of_atoms": 0.156, "formation_energy_eV_per_atom": -0.512, "structure_is_from": "the Materials Project"}], "energy_above_that_mixture_meV_per_atom": 6}, "structure": {"cell": {"a": 7.92, "c": 3.363}, "sites": [["Zr", "3f", 0.4023, 0, 0], ["Zr", "3g", 0.7471, 0, 0.5], ["Ni", "1a", 0, 0, 0], ["Al", "2d", "1/3", "2/3", 0.5]], "relaxed_in": "r²SCAN", "before_relaxation": {"source": "a calculated one from the Materials Project", "space_group": "P-62m", "cell": {"a": 7.952, "c": 3.358}, "sites": [["Zr", "3f", 0.4018, 0, 0], ["Zr", "3g", 0.745, 0, 0.5], ["Ni", "1a", 0, 0, 0], ["Al", "2d", "1/3", "2/3", 0.5]]}}, "notes_on_the_results": {"notes": ["This is the lowest state found from seven collinear starts. The list's distances and energies, per Zr, are from rougher runs with fewer k-points, on the structure relaxed from parallel spins. With the two compared states relaxed and with the full k-points, the lowest of them loses its moments."]}, "run_times": {"relaxation_and_ground_state": ["The learned potential PET-OMat, first guess at the structure, which DFT may not use (9 atoms): 9 s on 4 vCPUs (AMD EPYC).", "r²SCAN single point, 14 runs (9 atoms): from 11 s (275 k-points, light settings) to 49 s (275 k-points, spin-polarised, light settings) on 4 vCPUs (AMD EPYC), summing to 5.6 min.", "r²SCAN single point, 5 runs (spin-polarised): from 13 s to 65 s (both of those: 18 atoms, 150 k-points, light settings) on 16 vCPUs (AMD EPYC), summing to 2.6 min.", "r²SCAN relaxation (9 atoms, 275 k-points, 6 steps): 24 s on 4 vCPUs (AMD EPYC).", "r²SCAN relaxation (9 atoms, 735 k-points, 4 steps): 11 s on 16 vCPUs (AMD EPYC).", "r²SCAN single point with band energies (9 atoms, 300 k-points, bands at 144 k-points): 13 s on 16 vCPUs (AMD EPYC).", "Together these used 73 vCPU-minutes."]}}